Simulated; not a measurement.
{"formula": "BaF2", "space_group": "Pnma", "property": "point defect", "of": {"defect": "Sc on Ba's site"}, "method": {"name": "r²SCAN supercell at one k-point, searched from several starting structures in PBEsol, corrected for its size, and set against HSE06's band edges", "program": "VASP 6.6.1, with our DFT code for the band edges and the permittivity, and pydefect 0.10.1 for the correction"}, "notes": ["Charges from +2 to −3 were calculated, in a supercell of 48 atoms whose images lie 10.4 Å apart. There, at one mean-value k-point, away from Γ, VASP relaxed 22 defect structures with PBEsol, and then, with r²SCAN, the best at each charge that the defect held. A relaxation stops, often at its first step in the second functional, once it is predicted to gain under 4 meV more in the first or 8 meV in the second, and that gain is counted. One that runs out of steps may have up to 50 meV left. The size correction (after Kumagai and Oba) uses a static permittivity of 10.1 to 11.3 by axis.", "Only the nearest neighbours are listed, so longer bonds may be left out.", "The remaining notes are on the crystal's structure and ground state.", "A real form can lie above another if it is made at high pressure or temperature. DFT can also misrank two forms, as r²SCAN puts rutile above anatase, and hcp Co above bcc.", "The gap of a halide in r²SCAN is typically 25 to 35% too narrow, by our tests."], "caution": "Some of these results are doubtful; see the notes after them.", "structure": {"cell": {"a": 6.692, "b": 4.042, "c": 7.929}, "sites": [["Ba", "4c", 0.2492, 0.25, 0.1161], ["F", "4c", 0.3578, 0.25, 0.4308], ["F", "4c", 0.4699, 0.25, 0.8305]], "relaxed_in": "r²SCAN", "starting_structure": "a calculated one from the Materials Project"}, "values": {"stable_charges": null, "transition_levels": null, "formation_energy_with_fermi_level_at_valence_band_top_eV": null, "formation_energy_with_fermi_level_in_mid_gap_eV": null}, "ground_state": {"method": "r²SCAN", "program": "our DFT code", "energy_above_hull_meV_per_atom": 20, "magnetic_order": "none"}, "notes_on_the_results": {"notes": ["The band edges are HSE06's, by our DFT code, 9.1 eV apart. Aligned by the mean electrostatic potential, HSE06's valence-band top lies 1.03 eV below r²SCAN's, and its conduction-band bottom 0.34 eV above r²SCAN's, whose gap is 7.75 eV with the supercell's settings. Unless it is said below, a deep level stays put while those edges move, so its depth changes by that edge's shift.", "The defect's levels aren't settled, since at a charge of −1, −2 and −3 the whole cell rearranged. Started from the same rearrangement, the perfect supercell gains nothing that matters in PBEsol, so the rearrangement is the defect's own, and reaches too far for this cell.", "The study goes on without counting those runs of the defect, so none of the numbers below is settled. As the Fermi level rises through the gap, the defect's charge goes from +1 to 0, then −1, then −2. (+1/0) lies 7.39 eV above the valence-band top and 1.73 eV below the conduction-band bottom. (0/−1) lies 8.49 eV above the valence-band top and 0.63 eV below the conduction-band bottom. (−1/−2) lies 8.79 eV above the valence-band top and 0.33 eV below the conduction-band bottom.", "At a charge of +1, it has 7 F at 2.10 to 2.16 Å, where Ba had 9 F at 2.60 to 3.02 Å (of which 2 F are now 3.52 Å away), and lies 0.3 Å off the site, and one F atom has moved 0.9 Å towards the defect's site. At a charge of 0, with one unpaired electron and 91% of the atoms' spin on one Sc, it has 6 F at 2.17 to 2.25 Å, where Ba had 9 F at 2.60 to 3.02 Å (of which 3 F are now 3.56 to 4.09 Å away), and lies 0.4 Å off the site, and one F atom has moved 1.1 Å away from the defect's site. At a charge of −1, it has 5 F at 2.07 to 3.22 Å, where Ba had 9 F at 2.60 to 3.02 Å (of which 4 F are now 3.08 to 3.92 Å away), and one F atom has moved 1.3 Å away from the defect's site. At a charge of −2, with one unpaired electron and 82% of the atoms' spin on one Sc, it has 4 F at 2.14 to 2.90 Å, where Ba had 9 F at 2.60 to 3.02 Å (of which 5 F are now 3.03 to 4.16 Å away), and one F atom has moved 1.6 Å away from the defect's site.", "Formation energy, not settled: −1.40 eV with the Fermi level in mid-gap (−5.96 eV at the valence-band top and 0.47 eV at the conduction-band bottom), under the conditions of growth that favour the defect most, with chemical potentials, counted from the elements at 0 K, of 0.00 eV for Sc and −0.73 eV for Ba, in equilibrium with elemental Sc and solid Ba₃Sc₂F₁₂ (structure by analogy). Where the energy is below zero, the defect would form until it had moved the Fermi level.", "At a charge of 0 the defect can capture a hole from the valence-band top, which frees 7.39 eV. Its luminescence isn't settled, since its levels aren't, so these numbers are only for information. The atoms then rearrange, by 9.7 amu^½ Å in mass-weighted distance, and give 2.08 eV to phonons, so the emission peaks at 5.31 eV. Of that relaxation, 0.74 eV is the correction for the cell's size, mostly for the ions' polarisation beyond it. The motion and its forces are only those within the cell. An atom moves by 1.5 Å or more, so that distance is too long if a like site lies nearer. By the forces that set off that motion, the phonons' mean energy is 37 meV, and so the Huang–Rhys factor is 57. That makes the band 0.65 eV wide at half its height in the cold, and 0.83 eV at 300 K. The two states' parabolas cross 3.4 eV up, which is the classical barrier to capture without light. Any error in HSE06's gap passes into these energies.", "At a charge of −1, −2 and −3 at least one starting structure didn't settle, or rearranged the whole cell, and is left out. Where Sc has a partly filled d or f shell, its levels are less sure, since r²SCAN misplaces such a shell.", "These further numbers aren't settled. States at a charge of −1, −2 and −3 aren't counted, since the whole cell rearranged. If they are counted, then by r²SCAN's own states, at +2, +1, 0, −1, −2 and −3, (0/−1) lies 0.87 eV below the conduction-band bottom, (−1/−2) lies 0.38 eV below the conduction-band bottom and the uncounted state at a charge of −3 misses being stable by 0.41 eV.", "The remaining notes are on the crystal's structure and ground state.", "The crystal lies 20 meV per atom above another structure of this formula, a measured one (COD 9009004) in space group Fm-3m."], "on_the_method": {"known_error": "Twenty donors' levels were 0.15 eV from measured ones on average, but the seven deeper than 0.1 eV were 0.4 off and the worst 1.4; formation energies were 0.5 eV off for Schottky and Frenkel pairs, nearly all in halides, and a like calculation of neutral oxygen vacancies was 0.8 eV off."}}, "run_times": {"this_property": ["Our DFT code, r²SCAN single point (12 atoms, 54 k-points): 9 s on 4 vCPUs (AMD EPYC).", "Our DFT code, HSE06 single point (12 atoms, 45 k-points): 27 s on 16 vCPUs (AMD EPYC).", "Our DFT code, r²SCAN single point with band energies (12 atoms, 108 k-points, bands at 4 k-points): 12 s on 4 vCPUs (AMD EPYC).", "Our DFT code, r²SCAN DFPT Γ-point phonons, permittivity and Born charges with their ground state (12 atoms, 54 k-points, further k-points of its own for the field's response): 25 s on 16 vCPUs (AMD EPYC).", "pydefect, finite-size charge corrections, 29 runs: 2 to 4 s each on 4 vCPUs (AMD EPYC), summing to 86 s.", "Its runs, timed or not, include those on the perfect crystal, and any on an element, but not those behind its hull of competing phases."]}}